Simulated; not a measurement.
{"formula": "BaAu4Ga2Al", "space_group": "R-3m", "property": "optical response and colour of a metal", "method": {"name": "r²SCAN", "program": "dft", "known_error": "In our tests on 21 metals, its reflectance near 633 nm missed the measured one by 4 percentage points in the median, but by 19 to 28 in copper, TiN and AuAl₂, and in an earlier test by 38 in VN."}, "notes": ["The spectrum is that of independent particles, without local fields or spin–orbit coupling. The free electrons' damping isn't calculated, but taken as 0.1 eV. The transitions between bands are smeared by 0.1 eV, and their lifetimes, which would smooth peaks and dips, are left out.", "A reflectance is a flat surface's at normal incidence, and the colour is that of its mirror reflection in daylight. They and ε are means over polarisations. The film is free-standing and has that mean ε, and the sunlight is AM1.5G. The sphere is far smaller than the wavelength, and a value for a range is a mean over photon energy. The dip is the lowest clear local minimum from 390 to 750 nm, and its place is only rough.", "r²SCAN puts the filled d bands of Au too high, so any transitions from them begin too low, in a true metal by some tenths of an eV.", "The lowest plasmon is taken as the first energy at which ε₁ rises through zero with an ε₂ under 2, or under 5 if that zero is sharp. The strongest peak of energy loss can lie far higher. Over 8 eV ε₁ often grazes zero, so the plasmon can be many eV wide, and another zero could have counted. Its energy hasn't been tested against measurement."], "values": {"unscreened_plasma_energy_of_free_electrons_eV": 5.37, "least_unscreened_plasma_energy_over_polarisations_eV": 2.27, "polarisation_of_plasmon_and_onset": "across c", "lowest_plasmon_eV": 11.05, "interband_onset_eV": null, "reflectance_percent": {"450 nm": 66, "550 nm": 65, "633 nm": 64, "650 nm": 64}, "permittivity_at_633_nm": {"ε1": -6.1, "ε2": 21}, "dip_in_reflectance": {"wavelength_nm": 480, "reflectance_percent": 63}, "interband_ε2": {"0.5 eV": 48, "0.75 eV": 56, "1 eV": 42, "1.25 eV": 31, "1.5 eV": 26, "2 eV": 21, "3 eV": 12, "5 eV": 3.4}, "plasmonic_quality_−ε1/ε2_at_633_nm": 0.29, "colour_CIELAB": {"L*": 84, "a*": 1, "b*": -1, "C*": 1}, "sunlight_absorbed_by_an_opaque_piece_percent": 32, "daylight_through_a_10_nm_film_percent": 20, "width_of_hyperbolic_range_eV": 0.04, "absorption_of_a_small_sphere_in_water_um2_per_um3": {"400 to 700 nm": 14, "700 to 1350 nm": 3.3}, "mean_interband_ε2_from_800_to_2500_nm": 41}, "structure": {"cell": {"a": 4.469, "c": 29.408}, "sites": [["Ba", "3a", 0, 0, 0], ["Au", "6c", 0, 0, 0.1427], ["Au", "6c", 0, 0, 0.4115], ["Ga", "6c", 0, 0, 0.247], ["Al", "3b", 0, 0, 0.5]], "relaxed_in": "r²SCAN", "starting_structure": "a calculated one from the Alexandria database"}, "ground_state": {"method": "r²SCAN", "program": "dft", "energy_above_hull_meV_per_atom": 106, "magnetic_order": "none"}, "notes_on_the_results": {"notes": ["The free electrons' plasma energy is 5.37 eV (6.4 across c and 2.3 along c). The plasmon is given for light polarised across c, where the crystal conducts best. With the transitions between bands, the lowest plasmon lies at 11.05 eV, where that polarisation's ε₁ rises through zero and ε₂, with the free electrons' part, is 1.5.", "Up to 8 eV, the mean ε₂ of the transitions between bands has a local peak of 56 at 0.7 eV. For light polarised across c, the ε₂ of the transitions between bands is already over 1 at 0.3 eV, the lowest energy that is looked at, so no onset is given. A clear window, in which it stays under 1 just above the plasmon, is looked for only where the plasmon lies under 5 eV.", "At 633 nm, by axis, ε is −12 + 18i across c and 6.0 + 27i along c. Depending on the polarisation, it reflects 68% across c and 56% along c, a contrast of 12 points.", "Between 0.5 and 5 eV, a small sphere of it in water absorbs with its most prominent peak at 4.45 eV, where its cross-section for each volume is 123 μm² per μm³ and ε is −2.6 + 3.2i for the polarisation that absorbs most. The sphere's plasmon needs ε₁ near −3.5 and a small ε₂.", "From 0.33 eV to 2.16 eV, ε₁ is negative for one polarisation and positive for another, and that is the widest of several such stretches. But to count as hyperbolic it has to be larger in size than ε₂ in both, and no such range is 0.05 eV wide. Within that stretch it comes nearest at 0.48 eV, where ε is −105 + 97i across c and 23 + 22i along c."]}, "run_times": {"this_property": ["r²SCAN single point with independent-particle optics (8 atoms, 432 k-points, 113 bands, k·p interpolation between the k-points): 1.7 min on 4 vCPUs (Intel Xeon)."]}}